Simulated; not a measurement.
{"formula": "Ta7Nb2Rh2", "space_group": "P-1", "property": "orbital make-up of the electronic states", "method": {"name": "r²SCAN, with Löwdin's projections of the states", "program": "our DFT code", "known_error": "In our tests on 61 crystals, our DFT code and VASP agreed within 0.05 eV on a centre and 1 point on a share nine times in ten, but another choice of orbitals often changes a share by 10 to 60% of itself, and typically moves a centre by 0.1 eV, or by 0.3 for an early metal's d and 0.7 for a metal's p."}, "notes": ["Our DFT code projects the states on free atoms' orbitals, made orthogonal by Löwdin's method, and our own script averages over energy, so counts and shares are approximate.", "A shell's centre is the mean energy of the middle 80% of its filled states, over all its element's atoms, and its marks are the means around their 10% and 90% points. Its count includes its share of the bonds, so a formally empty shell has one too.", "Energies are from the Fermi level, and states are counted down to −12 eV, or −17 for Ta 5d and Nb 4d. A shell may have gaps between its marks, so its centre is a mean and needn't be a level. Weight in a distant band can pull a mark far out, and the centre too.", "Densities of states are of both spins, and are converged to about 5%, except beside narrow peaks and in dips. Those at the Fermi level are averaged over about 0.1 eV, so beside a steep edge they take in its tail.", "The rest of the states lies in shells that aren't named, such as most elements' outer s, or in no orbital, as between the atoms. Most metals' empty p shells aren't projected on, so their neighbours' counts and shares take in part of that weight.", "These states are calculated without spin–orbit coupling, which would split Ta 5d."], "values": {"filled_shells": {"Ta 5d": {"electrons_per_atom": 4.0, "centre_eV": -2.19, "lower_mark_eV": -4.4, "upper_mark_eV": -0.5}, "Nb 4d": {"electrons_per_atom": 4.4, "centre_eV": -2.03, "lower_mark_eV": -4.3, "upper_mark_eV": -0.5}, "Rh 4d": {"electrons_per_atom": 8.1, "centre_eV": -3.37, "lower_mark_eV": -4.6, "upper_mark_eV": -1.6}}, "states_at_the_fermi_level_per_eV_per_atom": 0.75, "mean_states_per_eV_per_atom_in_ranges_from_the_fermi_level": {"−1.5 to 0 eV": 1.05, "−0.3 to 0 eV": 0.76, "0 to 0.3 eV": 0.74, "0 to 1.5 eV": 0.77}, "shares_at_the_fermi_level_percent": {"Ta 5d": 56, "Nb 4d": 15, "Rh 4d": 14, "the rest": 14}, "states_at_the_fermi_level_per_eV_per_atom_of_its_element": {"Ta 5d": 0.67, "Nb 4d": 0.62, "Rh 4d": 0.59}}, "structure": {"cell": {"a": 5.401, "b": 5.402, "c": 7.075, "alpha": 69.47, "beta": 77.23, "gamma": 84.02}, "sites": [["Ta", "1a", 0, 0, 0], ["Ta", "2i", 0.1896, 0.9153, 0.3618], ["Ta", "2i", 0.2735, 0.3601, 0.5425], ["Ta", "2i", 0.4528, 0.2736, 0.913], ["Nb", "2i", 0.3535, 0.8163, 0.732], ["Rh", "2i", 0.0971, 0.4552, 0.1931]], "relaxed_in": "r²SCAN", "starting_structure": "a calculated one from the Alexandria database"}, "ground_state": {"method": "r²SCAN", "program": "our DFT code", "energy_above_hull_meV_per_atom": 80, "magnetic_order": "none"}, "notes_on_the_results": {"notes": ["Within 1.5 eV of the Fermi level the density of states, per eV and atom and averaged over about 0.1 eV, is highest (1.21) at −0.90 eV. Within 1.5 eV of the Fermi level it is lowest (0.61) at the upper end of that range."]}, "run_times": {"this_property": ["Our DFT code, r²SCAN single point with density of states (11 atoms, 294 k-points, 1,690-point k-mesh for the density of states): 2.0 min on 16 vCPUs (Intel Xeon)."]}}